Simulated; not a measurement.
{"formula": "Cs2MgBr4", "space_group": "I4/mmm", "property": "orbital make-up of the electronic states", "method": {"name": "r²SCAN+rVV10, with Löwdin's projections of the states", "program": "our DFT code", "known_error": "In our tests on 61 crystals, our DFT code and VASP agreed within 0.05 eV on a centre and 1 point on a share nine times in ten, but another choice of orbitals often changes a share by 10 to 60% of itself, and typically moves a centre by 0.1 eV, or by 0.3 for an early metal's d and 0.7 for a metal's p."}, "notes": ["Our DFT code projects the states on free atoms' orbitals, made orthogonal by Löwdin's method, and our own script averages over energy, so counts and shares are approximate.", "A shell's centre is the mean energy of the middle 80% of its filled states, over all its element's atoms, and its marks are the means around their 10% and 90% points. Its count includes its share of the bonds, so a formally empty shell has one too.", "Energies are from the valence-band top, and states are counted down to −17 eV. A shell may have gaps between its marks, so its centre is a mean and needn't be a level. Weight in a distant band can pull a mark far out, and the centre too.", "The shares of the highest filled and the lowest empty state are means over any states that are degenerate with them. Those within 0.3 eV can differ, since a flatter band nearby can outweigh that state.", "The empty d shell of Cs isn't projected on, so the other atoms' shares take in part of that weight.", "These states are calculated without spin–orbit coupling, which would split Br 4p and Cs 5p.", "The remaining notes are on the crystal's structure and ground state.", "The gap of a halide in r²SCAN+rVV10 is typically 25 to 35% too narrow, by our tests."], "caution": "Some of these results are doubtful; see the notes after them.", "structure": {"cell": {"a": 5.348, "c": 17.565}, "sites": [["Cs", "4e", 0, 0, 0.3566], ["Mg", "2a", 0, 0, 0], ["Br", "4c", 0, 0.5, 0], ["Br", "4e", 0, 0, 0.1523]], "relaxed_in": "r²SCAN+rVV10", "starting_structure": "a calculated one, made by putting other elements into a structure from the Materials Project or the Crystallography Open Database and relaxing it with the learned potential PET-OMat"}, "values": {"filled_shells": {"Cs 5p": {"electrons_per_atom": 6.0, "centre_eV": -6.47, "lower_mark_eV": -6.6, "upper_mark_eV": -6.4}, "Br 4p": {"electrons_per_atom": 5.8, "centre_eV": -1.05, "lower_mark_eV": -2.6, "upper_mark_eV": -0.2}}, "shares_within_0.3_eV_of_the_valence_band_top_percent": {"Br 4p": 98, "the rest": 2}, "shares_within_0.3_eV_of_the_conduction_band_bottom_percent": {"Br 4p": 7, "the rest": 93}, "shares_of_the_highest_filled_state_percent": {"Br 4p": 100}, "shares_of_the_lowest_empty_state_percent": {"Br 4p": 5, "the rest": 95}}, "ground_state": {"method": "r²SCAN+rVV10", "program": "our DFT code", "energy_above_hull_meV_per_atom": 14, "magnetic_order": "none"}, "notes_on_the_results": {"notes": ["The highest energy at which Cs 5p holds most of the states is −6.38 eV, and the next band begins 2.35 eV above that.", "The rest of the states lies in shells that aren't named, such as most elements' outer s, or in no orbital, as between the atoms. At the conduction-band bottom it is so large that the named shells are a poor description. Most metals' empty p shells aren't projected on, so their neighbours' counts and shares take in part of that weight."]}, "run_times": {"this_property": ["Our DFT code, r²SCAN+rVV10 single point with density of states (7 atoms, 5×5×5 k-mesh, 11×11×11 k-mesh for the density of states): 17 s on 16 vCPUs (Intel Xeon)."]}}